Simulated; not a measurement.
{"formula": "BiGaCrO6", "space_group": "P4_2nm", "property": "magnetocrystalline anisotropy and orbital moments", "method": {"name": "r²SCAN with spin–orbit coupling, in the projected form, by second variation, without the spins' canting", "program": "dft", "known_error": "Our tests hardly cover such a crystal, and so don't give its error. r²SCAN has no unique form for spins that can tilt. On 60 random magnets with small cells, in the DFT code but with older PAW data and coarser k-meshes, the spin–orbit part in its multicollinear form, which we trust less, differed from the projected form's by a median of 21%, and had the other sign for 6."}, "notes": ["With so heavy an element, second variation can be a third off a self-consistent result.", "The anisotropy is for 0 K, and includes the dipolar energy. We haven't tested the orbital moments against measurements.", "An element's sites are numbered as they come in the structure.", "The remaining notes are on the crystal's structure and ground state.", "r²SCAN can choose the wrong magnetic order, or give one to a crystal that really has none."], "caution": "Some of these results are doubtful; see the notes after them.", "values": {"anisotropy_constant_MJ_per_m3": -0.012, "anisotropy_energy_meV_per_magnetic_atom": -0.0075, "easy_plane_at_right_angles_to": "c", "direction_is_clear_of_the_known_error": false, "orbital_moments_μB": {"spins along c": {"Cr": -0.022}, "spins along a": {"Cr": -0.032}}}, "structure": {"cell": {"a": 4.605, "c": 9.289}, "sites": [["Bi", "2a", 0, 0, 0], ["Ga", "2a", 0, 0, 0.3336], ["Cr", "2a", 0, 0, 0.668], ["O", "4c", 0.1806, 0.1806, 0.5037], ["O", "4c", 0.1982, 0.1982, 0.8202], ["O", "4c", 0.209, 0.209, 0.1752]], "relaxed_in": "r²SCAN", "starting_structure": "a calculated one from the Alexandria database"}, "ground_state": {"method": "r²SCAN", "program": "dft", "energy_above_hull_meV_per_atom": 157, "magnetic_order": "antiferromagnetic"}, "notes_on_the_results": {"notes": ["In the calculated order, spins are opposed in all of the Cr–Cr pairs at 4.60 Å and in half at 5.67 Å. The real crystal's pattern can be another.", "These values may be far off, even in sign, since it is an insulator whose Cr has 2 of one spin's d orbitals, and none of the other's, over 80% full.", "Spin–orbit coupling is added to the collinear state by second variation. In r²SCAN the spin moments within atomic spheres are Cr ±1.65, O3 ±0.05 μB. Without spin–orbit coupling, and on a rough k-mesh, the gap is about 0.7 eV.", "The spins come out lying in the plane at right angles to c. Along c they cost 0.0075 meV per magnetic atom more, so K = −0.0121 MJ/m³, to within about 0.0007 from the k-points and their smearing. K is less than semilocal functionals usually miss by in an insulator, so which direction is easier isn't settled.", "In meV per magnetic atom, the energy along a less that along c is made of −0.0135 from spin–orbit coupling in second variation and +0.0060 from the dipolar fields between the atoms (without a sample's shape). Half the change in each element's spin–orbit energy is Bi −0.0051, Ga −0.0030, Cr −0.0037, O −0.0011. That splits what two elements cause together equally between them, and would add up to the first part if second order were exact.", "Orbital moments are means over a site's atoms, projected on orthogonalised (Löwdin) atomic orbitals, in second variation, and positive where parallel to the atom's spin.", "The dipolar part is summed over the spin density of the run without spin–orbit coupling. It leaves out each atom's field on itself, taking an atom to be all the points that lie nearest to it. With touching spheres as the atoms, it would be +0.0054 meV per magnetic atom, in place of +0.0060.", "In its projected form, r²SCAN sees the spin density only along the direction that is being tested, so a tilt of the spins away from that direction has no exchange field. Symmetry lets the spins cant when they lie along some of these directions. The projected form leaves out the energy of that canting, which can exceed the whole anisotropy, and reverse its sign. Second variation in the multicollinear form, which includes canting but can also give an ion a false anisotropy, above all one of spin ½, would make the whole energy along a less that along c +0.063 meV per magnetic atom, in place of −0.007, and c the easiest direction.", "The finest k-mesh has 256 points, with a smearing of 0.05 eV. The directions are compared by their free energies at that smearing. The PAW data and the cutoff, of 594 eV, are the defaults of the DFT code.", "The remaining notes are on the crystal's structure and ground state.", "The ground state's band edges weren't searched for again with spin–orbit coupling, so its gap with that may be too wide.", "Without a U, the gap in r²SCAN of a compound with moments on an open d shell can be several times too narrow."]}, "run_times": {"this_property": ["r²SCAN single point (36 atoms, 32 k-points, spin-polarised): 54 s on 8 vCPUs (Intel Xeon).", "NumPy and SciPy, dipolar sum over the spin density: 42 s on 8 vCPUs (Intel Xeon).", "r²SCAN single point with force-theorem magnetic anisotropy, continued from the converged state, 3 runs (36 atoms, 32 k-points, spin-polarised): from 2.7 min to 8.4 min (256-point k-mesh for the non-self-consistent bands) on 8 vCPUs (Intel Xeon), summing to 18 min.", "Together these used 2.6 vCPU-hours."]}}